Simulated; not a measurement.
{"formula": "KHg2MnBr8", "space_group": "P-1", "property": "refractive index and optical absorption", "method": {"name": "r²SCAN+U+rVV10 by independent particles, moved to HSE06's gap, without excitons, local fields, phonons or spin–orbit coupling", "program": "dft", "known_error": "We have no test on magnets, and in our tests on 54 other crystals with direct gaps over 1.2 eV, it missed the refractive index measured below the gap by 3% on average."}, "notes": ["HSE06 can hold up moments and open a false gap in a compound that is really a metal, as many with one d electron or a mixed valence are.", "The onsets share the error of HSE06's gap. We have no test on such magnets, and in our tests on 44 magnetic insulators of 3d metals HSE06 missed the measured gap by 0.7 eV on average.", "Coordinates of k are in the reciprocal axes of the conventional cell.", "The remaining notes are on the crystal's structure and ground state.", "In our tests on five chlorides and bromides, the gap in r²SCAN with a U was up to 1.5 eV too narrow.", "r²SCAN+U+rVV10 can choose the wrong magnetic order, or give one to a crystal that really has none."], "caution": "Some of these results are doubtful; see the notes after them.", "values": {"refractive_index_at_long_wavelengths": 2.19, "electronic_permittivity": 4.81, "refractive_index_at_589_nm": 2.13, "refractive_index_at_589_nm_by_polarisation": {"at 38° from b": 1.91, "at 49° from c": 1.95, "at 44° from a": 2.54}, "birefringence_at_long_wavelengths": 0.316, "birefringence_at_589_nm": 0.627, "abbe_number": null, "onset_of_direct_absorption_at_1_per_μm_eV": 1.41, "onset_above_band_gap_eV": 0.24, "onset_of_direct_absorption_at_10_per_μm_eV": 1.96, "direct_absorption_at_589_nm_per_μm": 13, "efficiency_of_an_ideal_solar_cell_0.5_μm_thick_by_direct_absorption_percent": 25.6}, "structure": {"cell": {"a": 6.629, "b": 6.835, "c": 8.895, "alpha": 110, "beta": 93.41, "gamma": 100.58}, "sites": [["K", "1a", 0, 0, 0], ["Hg", "2i", 0.4792, 0.7307, 0.2119], ["Mn", "1b", 0, 0, 0.5], ["Br", "2i", 0.0726, 0.7036, 0.2169], ["Br", "2i", 0.1706, 0.8293, 0.6552], ["Br", "2i", 0.3412, 0.2509, 0.5124], ["Br", "2i", 0.4732, 0.2728, 0.0778]], "relaxed_in": "r²SCAN+U+rVV10 (U = 1.7 eV on Mn)", "starting_structure": "a calculated one from the Alexandria database"}, "ground_state": {"method": "r²SCAN+U+rVV10", "program": "dft", "energy_above_hull_meV_per_atom": 59, "magnetic_order": "ferromagnetic", "kind_of_order_is_decided_in_this_method": false}, "notes_on_the_results": {"notes": ["Every transition is moved up by 0.74 eV, which makes the least direct gap 1.40 eV, as in HSE06. The band gap in HSE06 is 1.16 eV, and without phonons nothing is absorbed between the two.", "The transition across r²SCAN+U+rVV10's least direct gap, at a point near k = (−0.28, 0.28, 0.25), is weak: its Kane energy 2|p|²/m is 0.01 eV, as a mean over polarisations. The first transition at that point whose mean Kane energy is 1 eV or more lies 2.89 eV higher.", "The polarisations' onsets lie close together: their spread, from where one reaches 1 per μm to where all do, is 0.03 eV.", "Up to 8 eV, the mean ε₂, smoothed by 0.1 eV, has peaks of 2.6 at 2.1 eV and 3.3 at 4.2 eV.", "Light of 589 nm lies above the direct gap, so the index there is the real part of a complex one, which we haven't tested and which can change fast with the wavelength. The mean index doesn't rise from 656 nm to 486, where it is 2.44 and 2.06, so it has no Abbe number.", "Sunlight (AM1.5G) offers 41.8 mA/cm² above the band gap of 1.16 eV, of which a film 500 nm thick on a mirror, with no reflection at its front, absorbs 32.2 by direct transitions. With only the radiative loss of a perfect absorber with that gap, a film's efficiency would be 25.6%. That is as uncertain as the absorption near the edge.", "The shift exceeds the gap that it corrects, so the strength of the absorption near the edge is uncertain. Where that absorption is strong, the index is uncertain too, even at long wavelengths. In a magnet one shift for all transitions is crude, and those within an ion's own shell, which colour many such crystals, are missing. If p, d or f levels of Hg form a band edge, spin–orbit coupling mixes them, which can brighten a weak or forbidden transition, though not one that parity forbids.", "The remaining notes are on the crystal's structure and ground state.", "The crystal's relaxation moved far from the starting structure.", "The magnetic order is undecided, since the lowest states are too close to rank with confidence.", "The gap depends on the order: in r²SCAN+U+rVV10 and on the same k-points, another state, with opposed spins and no net moment, has a gap that is 0.19 eV wider."]}, "run_times": {"this_property": ["HSE06 single point with band energies (12 atoms, 24 k-points, bands at 5 k-points, spin-polarised): 59 s on 16 vCPUs (Intel Xeon).", "r²SCAN+U+rVV10 single point with independent-particle optics (12 atoms, 120 k-points, 60-point k-mesh for the optics, 132 bands, k·p interpolation between the k-points, spin-polarised): 59 s on 16 vCPUs (Intel Xeon).", "r²SCAN+U+rVV10 single point with independent-particle optics (12 atoms, 120 k-points, 1 k-point for the optics, 25 empty bands, spin-polarised): 65 s on 16 vCPUs (Intel Xeon).", "Together these used 49 vCPU-minutes."]}}